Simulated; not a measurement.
{"formula": "InP", "space_group": "F-43m", "property": "point defect", "of": {"defect": "Mo on In's site"}, "method": {"name": "DD-RSH-CAM supercell at one k-point, with the atoms relaxed from where r²SCAN+rVV10 left them after a search in PBEsol, and corrected for its size", "program": "VASP 6.6.1, with our DFT code for the band gap and the permittivities, and pydefect 0.10.1 for the correction", "known_error": "Only four levels of V to Ni in semiconductors were checked, which were 0.5 eV from measured ones on average and up to 1.2; those tests had no relaxation in the hybrid and no 4d or 5d guest. This method failed a later check on impurities of many sorts, though it would have passed without the cases in Ge. It missed 6 of 24 measured levels, and we allowed at most a fifth. With each missed one put at a band edge, it was off by 19% of the gap on average, and a guess of mid-gap by 28%. That leaves out 82 more, which it hadn't settled or hadn't been run for. Of the 17 in hosts other than Ge it missed 3, and was off by 14%, against that guess's 25%."}, "notes": ["Charges from +3 to −3 were calculated, in a supercell of 54 atoms whose images lie 12.5 Å apart. There, at one mean-value k-point, away from Γ, VASP relaxed 29 defect structures with PBEsol, and then, with r²SCAN+rVV10, the best at each charge that the defect held. A relaxation stops, often at its first step in the second functional, once it is predicted to gain under 4 meV more in the first or 8 meV in the second, and that gain is counted. One that runs out of steps may have up to 50 meV left. The size correction (after Kumagai and Oba) uses a static permittivity of 12.5.", "Where Mo has a partly filled d or f shell, its levels are less sure, since its starting structures and spins come from semilocal functionals, and a hybrid too can misplace such a shell.", "Each charge's spin was chosen at a k-point that splits degenerate levels, and in PBEsol unless another came close there, so a higher one may be the true one. Only the nearest neighbours are listed, so longer bonds may be left out."], "caution": "Some of these results are doubtful; see the notes after them.", "structure": {"cell": {"a": 5.886}, "sites": [["In", "4a", 0, 0, 0], ["P", "4c", 0.25, 0.25, 0.25]], "relaxed_in": "r²SCAN+rVV10", "starting_structure": "a measured one from the Crystallography Open Database"}, "values": {"host_band_gap_eV": 1.46, "stable_charges": [1, 0], "transition_levels": [{"charges": "+1/0", "above_valence_band_eV": 1.16, "below_conduction_band_eV": 0.29}], "capture_of_a_carrier": {"charge_before": 0, "captures": "hole", "zero_phonon_line_eV": 1.16, "relaxation_energy_eV": 0.13, "mean_phonon_energy_meV": 23, "huang_rhys_factor": 5.6, "classical_barrier_to_nonradiative_capture_eV": 2.1, "emission_peak_if_radiative_eV": 1.04, "emission_width_at_300_K_eV": 0.2}}, "ground_state": {"method": "r²SCAN+rVV10", "program": "our DFT code", "energy_above_hull_meV_per_atom": 0, "magnetic_order": "none"}, "notes_on_the_results": {"notes": ["VASP then relaxed the perfect cell and seven of the defect's structures in DD-RSH-CAM, on the same lattice but without dispersion forces. The perfect cell's atoms hardly moved. The valence-band top is the perfect cell's highest level, moved by r²SCAN's step from its k-point to the true top, and the gap of 1.5 eV is DD-RSH-CAM's by our DFT code. DD-RSH-CAM's share of exact exchange falls from 100% at short range to 10% at long range, which is the inverse of the crystal's electronic permittivity, and is half way between at 0.4 Å.", "With r²SCAN+rVV10, VASP also ran the states that are stable or nearly so in a larger supercell, of 128 atoms whose images lie 16.6 Å apart, but at a charge of +2, a carrier that was held in the first cell didn't stay localised there. So they all keep the first cell's energies, of which that state's is less sure than usual.", "As the Fermi level rises through the gap, the defect's charge goes from +1 to 0. (+1/0) lies 1.16 eV above the valence-band top and 0.29 eV below the conduction-band bottom. No negative state was found to be stable in the gap (though the crossing (0/−1) lies only 0.11 eV inside the conduction band).", "Counting from the valence-band top, the study from r²SCAN+rVV10's energies, in HSE06's gap of 1.4 eV, has (+1/0) at 1.03 eV; (0/−1) at 1.39 eV. That puts (+1/0) 0.39 eV and (0/−1) 0.02 eV below HSE06's conduction-band bottom.", "At a charge of +1, with two unpaired electrons and 81% of the atoms' spin on one Mo, it has 4 P at 2.39 Å, where In had 4 P at 2.55 Å. At a charge of 0, with one unpaired electron and 83% of the atoms' spin on one Mo, it has 4 P at 2.38 Å, where In had 4 P at 2.55 Å.", "The defect's own relaxation in DD-RSH-CAM gained 0.03 eV at +3, 0.01 eV at +2, 0.00 eV at +1, 0.01 eV at 0, 0.01 eV at −1, 0.01 eV at −2 and 0.01 eV at −3.", "At a charge of 0 the defect can capture a hole from the valence-band top, which frees 1.16 eV. The atoms then move, by 1.4 amu^½ Å in mass-weighted distance, and give 0.13 eV to phonons, so the emission peaks at 1.04 eV. Of that relaxation, 0.04 eV is the correction for the cell's size, mostly for the ions' polarisation beyond it. The motion and its forces are only those within the cell. By the forces that set off that motion, the phonons' mean energy is 23 meV, and so the Huang–Rhys factor is 5.6. That makes the band 0.13 eV wide at half its height in the cold, and 0.20 eV at 300 K. The two states' parabolas cross 2.1 eV up, which is the classical barrier to capture without light. Any error in DD-RSH-CAM's gap passes into these energies. Stiff modes rule the phonons' mean energy, so the Huang–Rhys factor is a lower bound. This isn't the light of a transition within Mo's own d or f shells, which wasn't calculated. This hybrid's light wasn't checked against measurement.", "In r²SCAN another spin lay about as low at a charge of 0. The hybrid may not have been run with that spin, so such a charge may be more stable than it seems here.", "The functionals r²SCAN+rVV10, HSE06 and DD-RSH-CAM agree that this defect can turn positive (a donor level), but not on whether it can also turn negative (an acceptor level): in r²SCAN+rVV10 it is stable at a charge of +1, 0 and −1; in HSE06 and DD-RSH-CAM at +1 and 0. A level counts here however deep it is, and needn't dope the crystal. The one level that can be compared is (+1/0): r²SCAN+rVV10, HSE06 and DD-RSH-CAM put it 73%, 73% and 79% of the way up their gaps, and differ by 6% of the gap. These results aren't independent: each hybrid starts from r²SCAN+rVV10's structures and spins and tries no other charge, and r²SCAN+rVV10 takes HSE06's band edges.", "Across a series of dopants on In's site in this crystal, r²SCAN+rVV10, HSE06 and DD-RSH-CAM mostly agree on the trend of the levels that all three give as values. Among 12 dopants, 31 pairs of those levels have the same charges and lie at least 5% of the gap apart in some functional, and all three put 28 of these pairs in the same order. That leaves out any level that one of them doesn't settle, on which they may agree less. On whether a dopant can turn positive, negative, both or neither anywhere in the gap, they agree for 19 of the 21 whose stable charges all three give.", "The remaining notes are on the crystal's structure and ground state.", "At its size, the gap in r²SCAN+rVV10 is typically 20 to 40% too narrow, by our tests, and can be under half the real one."]}, "run_times": {"this_property": ["Our DFT code, r²SCAN DFPT permittivity and Born charges with their ground state (2 atoms, 432 k-points, 2,000-point k-mesh for the density and further k-points of its own for the field's response): 9 s on 4 vCPUs (Intel Xeon).", "Our DFT code, RPA@r²SCAN dielectric matrix at one q-point with its ground state (2 atoms, 2×2×2 k-mesh, 458 empty bands, 150 eV screening cutoff): 2 s on 4 vCPUs (AMD EPYC).", "Our DFT code, DD-RSH-CAM single point (2 atoms, 7×7×7 k-mesh): 8 s on 16 vCPUs (AMD EPYC).", "Our DFT code, DD-RSH-CAM's screened stand-in single point with band energies (2 atoms, 7×7×7 k-mesh, bands at 2 k-points): 17 s on 16 vCPUs (AMD EPYC).", "Our DFT code, r²SCAN single point, 2 runs (2 atoms): 2 s (6×6×6 k-mesh) and 3 s (9×9×9 k-mesh) on 4 vCPUs (Intel Xeon).", "Our DFT code, r²SCAN single point with band energies, 3 runs (2 atoms): from 4 s (7×7×7 k-mesh, bands at 4 k-points) to 7 s (6×6×6 k-mesh, bands at 45 k-points) on 4 vCPUs, summing to 17 s.", "Our DFT code, HSE06 single point with band energies (2 atoms, 7×7×7 k-mesh, bands at 2 k-points): 11 s on 16 vCPUs (AMD EPYC).", "Our DFT code, r²SCAN DFPT Γ-point phonons, permittivity and Born charges with their ground state (2 atoms, 432 k-points, 2,000-point k-mesh for the density and further k-points of its own for the field's response): 14 s on 4 vCPUs (AMD EPYC).", "pydefect, finite-size charge corrections, 45 runs: 1 to 3 s each on 4 vCPUs (AMD EPYC), summing to 1.7 min.", "Its runs, timed or not, include those on the perfect crystal, and the semilocal search for the defect's structures."]}}